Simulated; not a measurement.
{"material": "amorphous CaZrO₃ on Ge", "family": "amorphous insulators on silicon, germanium and other cubic channels", "design": {"channel": "Ge", "host": "Ca", "guest": "Zr", "share": 0.5, "nitrogen": 0}, "what": "one cell of amorphous CaZrO₃", "formula": "Ca21Zr21O63", "method": "Quenched from the melt with the learned potential PET-MAD, which also gave the vibrations, and relaxed with its cell in r²SCAN (our DFT code). The gap with vibrations is from one snapshot, so its difference from the gap at rest is noisy. A gap is at Γ. It passes over one filled level for every 20 anions, and up to as many empty ones that are spread over fewer than ten atoms. The optical permittivity is from r²SCAN in VASP.", "check_against_measurements": {"summary": "This method failed its check, against internal photoemission from one group on 12 channels and photoemission from seven groups on silicon. Between channels, a change in the insulator's conduction edge over the channel's valence edge was 0.68 eV off (root mean square), where 0.5 was allowed and predicting no change gives 0.70. A change of insulator was 0.69 eV off for electrons, against 0.64, and 0.87 for holes, against 0.92. Without silica, both were about twice as far off as predicting no change. Against internal photoemission, the conduction edges of insulators other than silica lay 0.5 eV too low on silicon, on average, and 0.5 eV too high on germanium. Barriers for holes were 0.7 eV too high on average, and Al₂O₃'s and HfO₂'s on silicon 0.9 to 2.3 eV too high. Nine of the alloy channels weren't compared, SiGe among them. The channel's gap, which the barrier for electrons subtracts, is unchecked, as are the density, the permittivity and the bonds.", "properties": {}}, "caveats": ["By our own rule, a cell is partly crystallised if its cations' strongest Bragg peak is over half a perfect crystal's. Glassy ones have 0.15 to 0.4 of it, and some lie between.", "The hybrid's gaps of these glasses can miss those of real films by about 2 eV either way. Silica's is 9.9 eV against a measured 8.9 (Afanas'ev and Stesmans, 2000)."], "quench_ps": 13.8, "partly_crystallised": false, "density_g_cm3": 4.023, "optical_permittivity_zz": 3.66, "gap_ev": {"r2scan": 4.196, "hse06": 5.231, "dielectric_dependent_pbe0": 6.189, "dielectric_dependent_pbe0_with_vibrations": 5.843}, "cations": {"Ca": {"anions_around": 5.762, "median_bond_angstrom": 2.388}, "Zr": {"anions_around": 5.81, "median_bond_angstrom": 2.094}}, "largest_force_left_ev_angstrom": 0.036, "structure_from_learned_potential": {"lattice_angstrom": [[11.598, 0.0, 0.0], [0.0, 11.598, 0.0], [0.0, 0.0, 11.598]], "sites_fractional": [["O", 0.3011, 0.6698, 0.6472], ["Ca", 0.0796, 0.5575, 0.9824], ["Ca", 0.0216, 0.844, 0.1468], ["Zr", 0.9224, 0.1861, 0.301], ["Ca", 0.4989, 0.7174, 0.8891], ["O", 0.3689, 0.4497, 0.5994], ["O", 0.7475, 0.759, 0.506], ["Ca", 0.6867, 0.3212, 0.3343], ["O", 0.5722, 0.736, 0.7004], ["O", 0.3684, 0.015, 0.0335], ["Ca", 0.7511, 0.1158, 0.5629], ["O", 0.0837, 0.8871, 0.7884], ["O", 0.8873, 0.5835, 0.6353], ["Ca", 0.361, 0.3732, 0.0197], ["O", 0.7486, 0.3165, 0.9532], ["O", 0.1416, 0.4974, 0.1623], ["O", 0.5055, 0.7064, 0.484], ["O", 0.8994, 0.56, 0.0608], ["O", 0.7101, 0.0773, 0.946], ["Ca", 0.5711, 0.834, 0.1404], ["O", 0.5489, 0.3931, 0.0613], ["O", 0.7418, 0.4495, 0.1843], ["Ca", 0.0951, 0.9884, 0.3711], ["O", 0.7888, 0.1951, 0.1803], ["O", 0.4636, 0.2557, 0.891], ["O", 0.1543, 0.0299, 0.5461], ["O", 0.5608, 0.4724, 0.3446], ["Zr", 0.8078, 0.901, 0.3478], ["O", 0.1259, 0.9556, 0.0247], ["O", 0.1447, 0.3944, 0.6734], ["O", 0.0219, 0.5402, 0.4339], ["Zr", 0.7294, 0.9297, 0.8305], ["Zr", 0.2644, 0.5034, 0.7566], ["Zr", 0.4684, 0.599, 0.6251], ["O", 0.3219, 0.9315, 0.72], ["O", 0.2556, 0.6749, 0.3493], ["O", 0.5977, 0.2079, 0.4848], ["O", 0.6911, 0.2333, 0.7212], ["Zr", 0.2654, 0.6251, 0.1924], ["O", 0.3941, 0.509, 0.1735], ["Ca", 0.5953, 0.4174, 0.8762], ["Zr", 0.8593, 0.3841, 0.0672], ["O", 0.8752, 0.0373, 0.7711], ["O", 0.6648, 0.9704, 0.435], ["O", 0.6485, 0.9672, 0.6798], ["O", 0.9356, 0.0112, 0.2344], ["Zr", 0.1459, 0.3464, 0.2487], ["Ca", 0.3444, 0.104, 0.8572], ["O", 0.6274, 0.5314, 0.5987], ["Zr", 0.8128, 0.2039, 0.833], ["Zr", 0.3184, 0.0316, 0.5819], ["Ca", 0.9112, 0.5509, 0.2599], ["O", 0.893, 0.9077, 0.994], ["O", 0.5302, 0.2047, 0.2493], ["Zr", 0.593, 0.8555, 0.5595], ["Zr", 0.578, 0.5294, 0.1603], ["O", 0.9309, 0.1425, 0.9794], ["Ca", 0.2415, 0.2853, 0.5383], ["O", 0.4757, 0.9659, 0.2605], ["O", 0.8001, 0.5271, 0.4183], ["Zr", 0.2233, 0.7884, 0.7652], ["Zr", 0.2789, 0.8719, 0.0641], ["O", 0.2774, 0.2776, 0.168], ["O", 0.7305, 0.9331, 0.1947], ["O", 0.1571, 0.7197, 0.0873], ["Zr", 0.0274, 0.0113, 0.9016], ["Ca", 0.9109, 0.4068, 0.5569], ["O", 0.9351, 0.2807, 0.7297], ["O", 0.3501, 0.1766, 0.6633], ["Ca", 0.5163, 0.2771, 0.6502], ["O", 0.384, 0.7578, 0.1527], ["O", 0.159, 0.6258, 0.8144], ["Ca", 0.5827, 0.2037, 0.048], ["Ca", 0.201, 0.5723, 0.4917], ["Zr", 0.9336, 0.6749, 0.4915], ["Ca", 0.9939, 0.9404, 0.6265], ["Ca", 0.4117, 0.3524, 0.3088], ["Ca", 0.3742, 0.8265, 0.347], ["O", 0.2336, 0.3998, 0.384], ["O", 0.5945, 0.6431, 0.0385], ["O", 0.9944, 0.3779, 0.9493], ["Zr", 0.8183, 0.0419, 0.084], ["Ca", 0.3215, 0.092, 0.209], ["O", 0.1393, 0.1444, 0.8448], ["O", 0.8478, 0.2527, 0.4369], ["Zr", 0.5212, 0.0842, 0.3776], ["O", 0.6351, 0.8488, 0.9456], ["O", 0.2197, 0.4076, 0.8925], ["O", 0.7182, 0.5626, 0.8441], ["O", 0.3561, 0.1406, 0.4191], ["Ca", 0.7751, 0.6929, 0.9765], ["O", 0.0551, 0.7709, 0.5511], ["O", 0.9003, 0.0011, 0.456], ["O", 0.094, 0.1866, 0.3265], ["O", 0.8078, 0.7823, 0.785], ["Zr", 0.0825, 0.305, 0.8212], ["O", 0.4377, 0.5426, 0.8015], ["O", 0.4488, 0.94, 0.5016], ["Zr", 0.6499, 0.6054, 0.4144], ["Zr", 0.7408, 0.6418, 0.7031], ["O", 0.3171, 0.7906, 0.9073], ["O", 0.9152, 0.7616, 0.3204], ["O", 0.963, 0.3434, 0.2165], ["O", 0.2193, 0.9227, 0.2388], ["O", 0.6436, 0.6864, 0.2654]]}, "structure_after_r2scan": {"lattice_angstrom": [[11.846, -0.034, 0.113], [-0.034, 11.424, 0.313], [0.113, 0.313, 11.493]], "sites_fractional": [["O", 0.3026, 0.6768, 0.6509], ["Ca", 0.0835, 0.5579, 0.9931], ["Ca", 0.0112, 0.8324, 0.1412], ["Zr", 0.9206, 0.1758, 0.3156], ["Ca", 0.4957, 0.725, 0.8951], ["O", 0.3794, 0.4596, 0.6097], ["O", 0.7489, 0.7657, 0.5016], ["Ca", 0.684, 0.3128, 0.3266], ["O", 0.5752, 0.74, 0.7047], ["O", 0.3614, 0.0168, 0.0286], ["Ca", 0.7415, 0.1239, 0.562], ["O", 0.0831, 0.8878, 0.7799], ["O", 0.8856, 0.592, 0.6353], ["Ca", 0.3672, 0.3724, 0.0216], ["O", 0.7534, 0.3178, 0.9517], ["O", 0.1471, 0.4943, 0.1727], ["O", 0.5137, 0.7109, 0.4842], ["O", 0.9048, 0.563, 0.0655], ["O", 0.7182, 0.0827, 0.9441], ["Ca", 0.5734, 0.8334, 0.1398], ["O", 0.5517, 0.3952, 0.0511], ["O", 0.7401, 0.4475, 0.1806], ["Ca", 0.0966, 0.9673, 0.3763], ["O", 0.7993, 0.1966, 0.1804], ["O", 0.4677, 0.2573, 0.8784], ["O", 0.1586, 0.0369, 0.5465], ["O", 0.5625, 0.4635, 0.3505], ["Zr", 0.809, 0.9033, 0.3449], ["O", 0.1211, 0.9495, 0.0199], ["O", 0.155, 0.3982, 0.6771], ["O", 0.0225, 0.542, 0.4389], ["Zr", 0.7326, 0.9362, 0.83], ["Zr", 0.2699, 0.5035, 0.7625], ["Zr", 0.4694, 0.6074, 0.6328], ["O", 0.3257, 0.9342, 0.7226], ["O", 0.2713, 0.6567, 0.3608], ["O", 0.5853, 0.2067, 0.4812], ["O", 0.6989, 0.2557, 0.7124], ["Zr", 0.2722, 0.6182, 0.201], ["O", 0.3969, 0.4991, 0.1785], ["Ca", 0.6005, 0.4183, 0.8643], ["Zr", 0.8598, 0.3797, 0.0701], ["O", 0.8747, 0.0477, 0.7626], ["O", 0.6687, 0.9786, 0.4294], ["O", 0.6522, 0.9727, 0.678], ["O", 0.9384, 0.005, 0.2297], ["Zr", 0.1461, 0.3354, 0.254], ["Ca", 0.3398, 0.1101, 0.8501], ["O", 0.6266, 0.5335, 0.6095], ["Zr", 0.8153, 0.2136, 0.8264], ["Zr", 0.3233, 0.0326, 0.5749], ["Ca", 0.9159, 0.5404, 0.262], ["O", 0.8912, 0.9086, 0.9904], ["O", 0.5324, 0.206, 0.2405], ["Zr", 0.5999, 0.8596, 0.5591], ["Zr", 0.5759, 0.5226, 0.1598], ["O", 0.9376, 0.1467, 0.9683], ["Ca", 0.182, 0.2463, 0.5418], ["O", 0.4817, 0.9607, 0.2578], ["O", 0.7999, 0.5361, 0.4202], ["Zr", 0.2259, 0.7902, 0.7715], ["Zr", 0.2733, 0.8706, 0.0695], ["O", 0.2753, 0.2715, 0.1718], ["O", 0.7316, 0.9357, 0.1936], ["O", 0.1586, 0.7182, 0.1018], ["Zr", 0.0282, 0.0094, 0.8939], ["Ca", 0.8837, 0.4098, 0.5628], ["O", 0.9429, 0.2927, 0.7266], ["O", 0.3436, 0.1799, 0.6493], ["Ca", 0.5074, 0.2858, 0.646], ["O", 0.3847, 0.7552, 0.1538], ["O", 0.1617, 0.6234, 0.8203], ["Ca", 0.5843, 0.2022, 0.0393], ["Ca", 0.2025, 0.5422, 0.4998], ["Zr", 0.9308, 0.6775, 0.4812], ["Ca", 0.9865, 0.9504, 0.623], ["Ca", 0.4078, 0.3382, 0.3302], ["Ca", 0.3819, 0.816, 0.3525], ["O", 0.2269, 0.3777, 0.3964], ["O", 0.5956, 0.6466, 0.04], ["O", 0.9931, 0.3856, 0.9513], ["Zr", 0.8269, 0.0476, 0.0823], ["Ca", 0.3304, 0.0869, 0.206], ["O", 0.1389, 0.1452, 0.834], ["O", 0.8395, 0.2605, 0.4373], ["Zr", 0.5239, 0.0789, 0.3718], ["O", 0.6323, 0.8561, 0.9439], ["O", 0.222, 0.3985, 0.9002], ["O", 0.7259, 0.5636, 0.848], ["O", 0.3592, 0.1304, 0.4065], ["Ca", 0.7768, 0.6903, 0.9791], ["O", 0.0323, 0.8075, 0.5095], ["O", 0.8933, 0.0221, 0.4452], ["O", 0.0855, 0.1811, 0.3493], ["O", 0.808, 0.7889, 0.7822], ["Zr", 0.0821, 0.3102, 0.8278], ["O", 0.4355, 0.5472, 0.8139], ["O", 0.4555, 0.9382, 0.5039], ["Zr", 0.6454, 0.5998, 0.4153], ["Zr", 0.7422, 0.649, 0.7037], ["O", 0.3132, 0.7877, 0.9145], ["O", 0.9041, 0.7573, 0.3079], ["O", 0.9683, 0.3387, 0.2175], ["O", 0.2264, 0.9198, 0.2429], ["O", 0.6338, 0.6821, 0.2638]]}, "run_times": ["r²SCAN and HSE06 on the channel's crystal in our DFT code (8 atoms): 44 s on 16 vCPUs (Intel Xeon).", "melt, quench and vibrations of the glass with PET-MAD, 6 runs (105 atoms): 1,659 to 1,747 s each on 4 vCPUs (AMD EPYC).", "r²SCAN relaxation of the glass in our DFT code, 6 runs (105 atoms): 138 to 1,186 s each on 16 vCPUs (AMD EPYC, Intel Xeon).", "levels of the glass in our DFT code, once with HSE06 and twice with dielectric-dependent PBE0, 6 runs (105 atoms): 215 to 471 s each on 16 vCPUs (AMD EPYC, Intel Xeon).", "melt and quench of the insulator on the channel with PET-MAD, 10 runs (229 atoms): 800 to 1,301 s each on 16 vCPUs (AMD EPYC, Intel Xeon).", "r²SCAN relaxation of the stack in our DFT code, 10 runs (229 atoms): 224 to 701 s each on 16 vCPUs (AMD EPYC, Intel Xeon)."]}